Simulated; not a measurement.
{"series": "A molecule breaks one of a surface atom's bonds (the proton's relay: none; the surface: Si₀.₅Ge₀.₅(100)-(2×1), with one Cl on each dimer atom; the site: 1; the bond: to *Si (a back bond); the atom's end groups: Cl₂; the atom's bonds to the solid: 2; the earlier steps: 1 × Cl₂)", "what_changes": "the etchant", "about": "These values are gathered from the members' own records, and the series may have further members that aren't given here. A pair of members is compared in the methods that have both. The methods disagree on it if two put it in opposite orders, each by more than any stated margin, and it's otherwise too close to tell if one is within that margin. Signs are counted likewise. A percentage is null where the mean size is within the margin. Agreement between methods doesn't show that they're right.", "quantities": [{"quantity": "the barrier from the lowest earlier minimum on the surface to the saddle, in eV", "methods_and_checks": ["Plane-wave PAW DFT on slabs in the DFT code, with no zero-point terms. A learned potential proposed the structures, r²SCAN+rVV10 converged them, and any other method is a single point on those. Where 17 saddles from the same search were set against experiments, mostly for small molecules on silicon and metals, r²SCAN+rVV10's energy from the gas was off by 0.38 eV on average (70% of their mean size), and too low in 16. Against seven measured activation energies of eliminations from silanes, halodisilanes and germanes in the gas, r²SCAN+rVV10 with zero-point terms was off by 0.18 eV on average (8%), and missed our mark on the changes between like reactions (0.28 eV off, or about 100% of their mean size). On those molecules ωB97M-V (7%) and CCSD(T) (5%) met our marks. The highest step of one atom's removal didn't predict the measured activation energies of eight whole etches of Si and SiO₂, and missed our mark. Three of those, all by halogens or their atoms, had a stage for which no path to a stable product was found, and the other five were off by 0.8 eV on average (about 80%). RPBE has no dispersion term, so can put a state that dispersion binds, as it does a large adsorbed molecule, far too high. The methods' agreement is therefore also counted without it. A value “on a cluster” is a hybrid's on the slab, corrected to the named method on a cluster that is cut from it, and so isn't independent of that hybrid's."], "members": [{"member": "Cl₂", "note": "Its own record lists a doubt. A search for the etchant's first reaction there has a record of its own. Its layer is crowded, and the value includes that strain or its relief. Its path was found by leading the etchant in along one line, and a free one may react elsewhere first. Its molecule's second half binds only later, and may well land elsewhere.", "r²SCAN+rVV10": 0.8, "CCSD(T) on a cluster": 1.23, "HSE06-D3(BJ)": 0.98, "rev-vdW-DF2": 0.77, "RPBE": 1.35, "ωB97M-V on a cluster": 1.29}, {"member": "HCl", "note": "Its own record lists a doubt. Its layer is crowded, and the value includes that strain or its relief. A proton is held on the way by the surface's own Cl, so the surface helps this path as a base or a relay would. ", "r²SCAN+rVV10": 1.34, "CCSD(T) on a cluster": 1.55, "HSE06-D3(BJ)": 1.38, "rev-vdW-DF2": 1.36, "RPBE": 1.83, "ωB97M-V on a cluster": 1.43}], "agreement": {"margin": 0.03, "all methods but CCSD(T) on a cluster and RPBE and ωB97M-V on a cluster": {"on_each_member's_sign": {"agree": 2, "disagree": 0}, "on_each_pair's_order": {"agree": 1, "disagree": 0}}, "all methods": {"on_each_member's_sign": {"agree": 2, "disagree": 0}, "on_each_pair's_order": {"agree": 1, "disagree": 0}}, "HSE06-D3(BJ) against r²SCAN+rVV10": {"on_each_member's_sign": {"agree": 2, "disagree": 0}, "on_each_pair's_order": {"agree": 1, "disagree": 0}, "mean_difference": 0.11, "mean_absolute_difference_as_percent_of_the_mean_size": 10.3, "mean_absolute_difference_in_changes_between_members_as_percent_of_their_mean_size": 25.9}, "rev-vdW-DF2 against r²SCAN+rVV10": {"on_each_member's_sign": {"agree": 2, "disagree": 0}, "on_each_pair's_order": {"agree": 1, "disagree": 0}, "mean_difference": -0.005, "mean_absolute_difference_as_percent_of_the_mean_size": 2.3, "mean_absolute_difference_in_changes_between_members_as_percent_of_their_mean_size": 9.3}, "CCSD(T) on a cluster against r²SCAN+rVV10": {"on_each_member's_sign": {"agree": 2, "disagree": 0}, "on_each_pair's_order": {"agree": 1, "disagree": 0}, "mean_difference": 0.32, "mean_absolute_difference_as_percent_of_the_mean_size": 29.9, "mean_absolute_difference_in_changes_between_members_as_percent_of_their_mean_size": 40.7}, "RPBE against r²SCAN+rVV10": {"on_each_member's_sign": {"agree": 2, "disagree": 0}, "on_each_pair's_order": {"agree": 1, "disagree": 0}, "mean_difference": 0.52, "mean_absolute_difference_as_percent_of_the_mean_size": 48.6, "mean_absolute_difference_in_changes_between_members_as_percent_of_their_mean_size": 11.1}, "ωB97M-V on a cluster against r²SCAN+rVV10": {"on_each_member's_sign": {"agree": 2, "disagree": 0}, "on_each_pair's_order": {"agree": 1, "disagree": 0}, "mean_difference": 0.29, "mean_absolute_difference_as_percent_of_the_mean_size": 27.1, "mean_absolute_difference_in_changes_between_members_as_percent_of_their_mean_size": 74.1}}}, {"quantity": "the largest rise on the whole way from the reactants to the products, any desorption included, in eV", "methods_and_checks": ["Plane-wave PAW DFT on slabs in the DFT code, with no zero-point terms. A learned potential proposed the structures, r²SCAN+rVV10 converged them, and any other method is a single point on those. Where 17 saddles from the same search were set against experiments, mostly for small molecules on silicon and metals, r²SCAN+rVV10's energy from the gas was off by 0.38 eV on average (70% of their mean size), and too low in 16. Against seven measured activation energies of eliminations from silanes, halodisilanes and germanes in the gas, r²SCAN+rVV10 with zero-point terms was off by 0.18 eV on average (8%), and missed our mark on the changes between like reactions (0.28 eV off, or about 100% of their mean size). On those molecules ωB97M-V (7%) and CCSD(T) (5%) met our marks. The highest step of one atom's removal didn't predict the measured activation energies of eight whole etches of Si and SiO₂, and missed our mark. Three of those, all by halogens or their atoms, had a stage for which no path to a stable product was found, and the other five were off by 0.8 eV on average (about 80%). RPBE has no dispersion term, so can put a state that dispersion binds, as it does a large adsorbed molecule, far too high. The methods' agreement is therefore also counted without it. A value “on a cluster” is a hybrid's on the slab, corrected to the named method on a cluster that is cut from it, and so isn't independent of that hybrid's."], "members": [{"member": "Cl₂", "note": "Its own record lists a doubt. A search for the etchant's first reaction there has a record of its own. Its layer is crowded, and the value includes that strain or its relief. Its path was found by leading the etchant in along one line, and a free one may react elsewhere first. Its molecule's second half binds only later, and may well land elsewhere.", "r²SCAN+rVV10": 0.8, "CCSD(T) on a cluster": 1.23, "HSE06-D3(BJ)": 0.98, "rev-vdW-DF2": 0.77, "RPBE": 1.5, "ωB97M-V on a cluster": 1.29}, {"member": "HCl", "note": "Its own record lists a doubt. Its layer is crowded, and the value includes that strain or its relief. A proton is held on the way by the surface's own Cl, so the surface helps this path as a base or a relay would. ", "r²SCAN+rVV10": 1.34, "CCSD(T) on a cluster": 1.55, "HSE06-D3(BJ)": 1.38, "rev-vdW-DF2": 1.36, "RPBE": 1.89, "ωB97M-V on a cluster": 1.43}], "agreement": {"margin": 0.03, "all methods but CCSD(T) on a cluster and RPBE and ωB97M-V on a cluster": {"on_each_member's_sign": {"agree": 2, "disagree": 0}, "on_each_pair's_order": {"agree": 1, "disagree": 0}}, "all methods": {"on_each_member's_sign": {"agree": 2, "disagree": 0}, "on_each_pair's_order": {"agree": 1, "disagree": 0}}, "HSE06-D3(BJ) against r²SCAN+rVV10": {"on_each_member's_sign": {"agree": 2, "disagree": 0}, "on_each_pair's_order": {"agree": 1, "disagree": 0}, "mean_difference": 0.11, "mean_absolute_difference_as_percent_of_the_mean_size": 10.3, "mean_absolute_difference_in_changes_between_members_as_percent_of_their_mean_size": 25.9}, "rev-vdW-DF2 against r²SCAN+rVV10": {"on_each_member's_sign": {"agree": 2, "disagree": 0}, "on_each_pair's_order": {"agree": 1, "disagree": 0}, "mean_difference": -0.005, "mean_absolute_difference_as_percent_of_the_mean_size": 2.3, "mean_absolute_difference_in_changes_between_members_as_percent_of_their_mean_size": 9.3}, "CCSD(T) on a cluster against r²SCAN+rVV10": {"on_each_member's_sign": {"agree": 2, "disagree": 0}, "on_each_pair's_order": {"agree": 1, "disagree": 0}, "mean_difference": 0.32, "mean_absolute_difference_as_percent_of_the_mean_size": 29.9, "mean_absolute_difference_in_changes_between_members_as_percent_of_their_mean_size": 40.7}, "RPBE against r²SCAN+rVV10": {"on_each_member's_sign": {"agree": 2, "disagree": 0}, "on_each_pair's_order": {"agree": 1, "disagree": 0}, "mean_difference": 0.625, "mean_absolute_difference_as_percent_of_the_mean_size": 58.4, "mean_absolute_difference_in_changes_between_members_as_percent_of_their_mean_size": 27.8}, "ωB97M-V on a cluster against r²SCAN+rVV10": {"on_each_member's_sign": {"agree": 2, "disagree": 0}, "on_each_pair's_order": {"agree": 1, "disagree": 0}, "mean_difference": 0.29, "mean_absolute_difference_as_percent_of_the_mean_size": 27.1, "mean_absolute_difference_in_changes_between_members_as_percent_of_their_mean_size": 74.1}}}, {"quantity": "the saddle's energy from the gas, in eV", "methods_and_checks": ["Plane-wave PAW DFT on slabs in the DFT code, with no zero-point terms. A learned potential proposed the structures, r²SCAN+rVV10 converged them, and any other method is a single point on those. Where 17 saddles from the same search were set against experiments, mostly for small molecules on silicon and metals, r²SCAN+rVV10's energy from the gas was off by 0.38 eV on average (70% of their mean size), and too low in 16. Against seven measured activation energies of eliminations from silanes, halodisilanes and germanes in the gas, r²SCAN+rVV10 with zero-point terms was off by 0.18 eV on average (8%), and missed our mark on the changes between like reactions (0.28 eV off, or about 100% of their mean size). On those molecules ωB97M-V (7%) and CCSD(T) (5%) met our marks. The highest step of one atom's removal didn't predict the measured activation energies of eight whole etches of Si and SiO₂, and missed our mark. Three of those, all by halogens or their atoms, had a stage for which no path to a stable product was found, and the other five were off by 0.8 eV on average (about 80%). RPBE has no dispersion term, so can put a state that dispersion binds, as it does a large adsorbed molecule, far too high. The methods' agreement is therefore also counted without it. A value “on a cluster” is a hybrid's on the slab, corrected to the named method on a cluster that is cut from it, and so isn't independent of that hybrid's."], "members": [{"member": "Cl₂", "note": "Its own record lists a doubt. A search for the etchant's first reaction there has a record of its own. Its layer is crowded, and the value includes that strain or its relief. Its path was found by leading the etchant in along one line, and a free one may react elsewhere first. Its molecule's second half binds only later, and may well land elsewhere.", "r²SCAN+rVV10": 0.59, "CCSD(T) on a cluster": 1.03, "HSE06-D3(BJ)": 0.76, "rev-vdW-DF2": 0.58, "RPBE": 1.5, "ωB97M-V on a cluster": 1.08}, {"member": "HCl", "note": "Its own record lists a doubt. Its layer is crowded, and the value includes that strain or its relief. A proton is held on the way by the surface's own Cl, so the surface helps this path as a base or a relay would. ", "r²SCAN+rVV10": 1.17, "CCSD(T) on a cluster": 1.38, "HSE06-D3(BJ)": 1.2, "rev-vdW-DF2": 1.2, "RPBE": 1.89, "ωB97M-V on a cluster": 1.26}], "agreement": {"margin": 0.03, "all methods but CCSD(T) on a cluster and RPBE and ωB97M-V on a cluster": {"on_each_member's_sign": {"agree": 2, "disagree": 0}, "on_each_pair's_order": {"agree": 1, "disagree": 0}}, "all methods": {"on_each_member's_sign": {"agree": 2, "disagree": 0}, "on_each_pair's_order": {"agree": 1, "disagree": 0}}, "HSE06-D3(BJ) against r²SCAN+rVV10": {"on_each_member's_sign": {"agree": 2, "disagree": 0}, "on_each_pair's_order": {"agree": 1, "disagree": 0}, "mean_difference": 0.1, "mean_absolute_difference_as_percent_of_the_mean_size": 11.4, "mean_absolute_difference_in_changes_between_members_as_percent_of_their_mean_size": 24.1}, "rev-vdW-DF2 against r²SCAN+rVV10": {"on_each_member's_sign": {"agree": 2, "disagree": 0}, "on_each_pair's_order": {"agree": 1, "disagree": 0}, "mean_difference": 0.01, "mean_absolute_difference_as_percent_of_the_mean_size": 2.3, "mean_absolute_difference_in_changes_between_members_as_percent_of_their_mean_size": 6.9}, "CCSD(T) on a cluster against r²SCAN+rVV10": {"on_each_member's_sign": {"agree": 2, "disagree": 0}, "on_each_pair's_order": {"agree": 1, "disagree": 0}, "mean_difference": 0.325, "mean_absolute_difference_as_percent_of_the_mean_size": 36.9, "mean_absolute_difference_in_changes_between_members_as_percent_of_their_mean_size": 39.7}, "RPBE against r²SCAN+rVV10": {"on_each_member's_sign": {"agree": 2, "disagree": 0}, "on_each_pair's_order": {"agree": 1, "disagree": 0}, "mean_difference": 0.815, "mean_absolute_difference_as_percent_of_the_mean_size": 92.6, "mean_absolute_difference_in_changes_between_members_as_percent_of_their_mean_size": 32.8}, "ωB97M-V on a cluster against r²SCAN+rVV10": {"on_each_member's_sign": {"agree": 2, "disagree": 0}, "on_each_pair's_order": {"agree": 1, "disagree": 0}, "mean_difference": 0.29, "mean_absolute_difference_as_percent_of_the_mean_size": 33.0, "mean_absolute_difference_in_changes_between_members_as_percent_of_their_mean_size": 69.0}}}, {"quantity": "the adsorption energy, in eV", "methods_and_checks": ["Plane-wave PAW DFT on slabs in the DFT code, with no zero-point terms. A learned potential proposed the structures, r²SCAN+rVV10 converged them, and any other method is a single point on those. Where 17 saddles from the same search were set against experiments, mostly for small molecules on silicon and metals, r²SCAN+rVV10's energy from the gas was off by 0.38 eV on average (70% of their mean size), and too low in 16. Against seven measured activation energies of eliminations from silanes, halodisilanes and germanes in the gas, r²SCAN+rVV10 with zero-point terms was off by 0.18 eV on average (8%), and missed our mark on the changes between like reactions (0.28 eV off, or about 100% of their mean size). On those molecules ωB97M-V (7%) and CCSD(T) (5%) met our marks. The highest step of one atom's removal didn't predict the measured activation energies of eight whole etches of Si and SiO₂, and missed our mark. Three of those, all by halogens or their atoms, had a stage for which no path to a stable product was found, and the other five were off by 0.8 eV on average (about 80%). RPBE has no dispersion term, so can put a state that dispersion binds, as it does a large adsorbed molecule, far too high. The methods' agreement is therefore also counted without it. A value “on a cluster” is a hybrid's on the slab, corrected to the named method on a cluster that is cut from it, and so isn't independent of that hybrid's."], "members": [{"member": "Cl₂", "note": "Its own record lists a doubt. A search for the etchant's first reaction there has a record of its own. Its layer is crowded, and the value includes that strain or its relief.", "r²SCAN+rVV10": -0.21, "CCSD(T) on a cluster": -0.2, "HSE06-D3(BJ)": -0.22, "rev-vdW-DF2": -0.2, "RPBE": 0.15, "ωB97M-V on a cluster": -0.21}, {"member": "HCl", "note": "Its own record lists a doubt. Its layer is crowded, and the value includes that strain or its relief.", "r²SCAN+rVV10": -0.17, "CCSD(T) on a cluster": -0.17, "HSE06-D3(BJ)": -0.18, "rev-vdW-DF2": -0.16, "RPBE": 0.06, "ωB97M-V on a cluster": -0.17}], "agreement": {"margin": 0.03, "all methods but CCSD(T) on a cluster and RPBE and ωB97M-V on a cluster": {"on_each_member's_sign": {"agree": 2, "disagree": 0}, "on_each_pair's_order": {"agree": 1, "disagree": 0}}, "all methods": {"on_each_member's_sign": {"agree": 0, "disagree": 2}, "on_each_pair's_order": {"agree": 0, "disagree": 1}}, "HSE06-D3(BJ) against r²SCAN+rVV10": {"on_each_member's_sign": {"agree": 2, "disagree": 0}, "on_each_pair's_order": {"agree": 1, "disagree": 0}, "mean_difference": -0.01, "mean_absolute_difference_as_percent_of_the_mean_size": 5.3, "mean_absolute_difference_in_changes_between_members_as_percent_of_their_mean_size": 0.0}, "rev-vdW-DF2 against r²SCAN+rVV10": {"on_each_member's_sign": {"agree": 2, "disagree": 0}, "on_each_pair's_order": {"agree": 1, "disagree": 0}, "mean_difference": 0.01, "mean_absolute_difference_as_percent_of_the_mean_size": 5.3, "mean_absolute_difference_in_changes_between_members_as_percent_of_their_mean_size": 0.0}, "CCSD(T) on a cluster against r²SCAN+rVV10": {"on_each_member's_sign": {"agree": 2, "disagree": 0}, "on_each_pair's_order": {"agree": 0, "disagree": 0, "too_close_to_tell": 1}, "mean_difference": 0.005, "mean_absolute_difference_as_percent_of_the_mean_size": 2.6, "mean_absolute_difference_in_changes_between_members_as_percent_of_their_mean_size": 25.0}, "RPBE against r²SCAN+rVV10": {"on_each_member's_sign": {"agree": 0, "disagree": 2}, "on_each_pair's_order": {"agree": 0, "disagree": 1}, "mean_difference": 0.295, "mean_absolute_difference_as_percent_of_the_mean_size": 155.3, "mean_absolute_difference_in_changes_between_members_as_percent_of_their_mean_size": 325.0}, "ωB97M-V on a cluster against r²SCAN+rVV10": {"on_each_member's_sign": {"agree": 2, "disagree": 0}, "on_each_pair's_order": {"agree": 1, "disagree": 0}, "mean_difference": 0.0, "mean_absolute_difference_as_percent_of_the_mean_size": 0.0, "mean_absolute_difference_in_changes_between_members_as_percent_of_their_mean_size": 0.0}}}, {"quantity": "the reaction energy, in eV", "methods_and_checks": ["Plane-wave PAW DFT on slabs in the DFT code, with no zero-point terms. A learned potential proposed the structures, r²SCAN+rVV10 converged them, and any other method is a single point on those. Where 17 saddles from the same search were set against experiments, mostly for small molecules on silicon and metals, r²SCAN+rVV10's energy from the gas was off by 0.38 eV on average (70% of their mean size), and too low in 16. Against seven measured activation energies of eliminations from silanes, halodisilanes and germanes in the gas, r²SCAN+rVV10 with zero-point terms was off by 0.18 eV on average (8%), and missed our mark on the changes between like reactions (0.28 eV off, or about 100% of their mean size). On those molecules ωB97M-V (7%) and CCSD(T) (5%) met our marks. The highest step of one atom's removal didn't predict the measured activation energies of eight whole etches of Si and SiO₂, and missed our mark. Three of those, all by halogens or their atoms, had a stage for which no path to a stable product was found, and the other five were off by 0.8 eV on average (about 80%). RPBE has no dispersion term, so can put a state that dispersion binds, as it does a large adsorbed molecule, far too high. The methods' agreement is therefore also counted without it. A value “on a cluster” is a hybrid's on the slab, corrected to the named method on a cluster that is cut from it, and so isn't independent of that hybrid's."], "members": [{"member": "Cl₂", "note": "Its own record lists a doubt. A search for the etchant's first reaction there has a record of its own. Its layer is crowded, and the value includes that strain or its relief.", "r²SCAN+rVV10": -2.83, "CCSD(T) on a cluster": -2.75, "HSE06-D3(BJ)": -2.71, "rev-vdW-DF2": -2.49, "RPBE": -1.49, "ωB97M-V on a cluster": -2.89}, {"member": "HCl", "note": "Its own record lists a doubt. Its layer is crowded, and the value includes that strain or its relief.", "r²SCAN+rVV10": -1.13, "CCSD(T) on a cluster": -1.1, "HSE06-D3(BJ)": -1.05, "rev-vdW-DF2": -0.88, "RPBE": -0.23, "ωB97M-V on a cluster": -1.2}], "agreement": {"margin": 0.03, "all methods but CCSD(T) on a cluster and RPBE and ωB97M-V on a cluster": {"on_each_member's_sign": {"agree": 2, "disagree": 0}, "on_each_pair's_order": {"agree": 1, "disagree": 0}}, "all methods": {"on_each_member's_sign": {"agree": 2, "disagree": 0}, "on_each_pair's_order": {"agree": 1, "disagree": 0}}, "HSE06-D3(BJ) against r²SCAN+rVV10": {"on_each_member's_sign": {"agree": 2, "disagree": 0}, "on_each_pair's_order": {"agree": 1, "disagree": 0}, "mean_difference": 0.1, "mean_absolute_difference_as_percent_of_the_mean_size": 5.1, "mean_absolute_difference_in_changes_between_members_as_percent_of_their_mean_size": 2.4}, "rev-vdW-DF2 against r²SCAN+rVV10": {"on_each_member's_sign": {"agree": 2, "disagree": 0}, "on_each_pair's_order": {"agree": 1, "disagree": 0}, "mean_difference": 0.295, "mean_absolute_difference_as_percent_of_the_mean_size": 14.9, "mean_absolute_difference_in_changes_between_members_as_percent_of_their_mean_size": 5.3}, "CCSD(T) on a cluster against r²SCAN+rVV10": {"on_each_member's_sign": {"agree": 2, "disagree": 0}, "on_each_pair's_order": {"agree": 1, "disagree": 0}, "mean_difference": 0.055, "mean_absolute_difference_as_percent_of_the_mean_size": 2.8, "mean_absolute_difference_in_changes_between_members_as_percent_of_their_mean_size": 2.9}, "RPBE against r²SCAN+rVV10": {"on_each_member's_sign": {"agree": 2, "disagree": 0}, "on_each_pair's_order": {"agree": 1, "disagree": 0}, "mean_difference": 1.12, "mean_absolute_difference_as_percent_of_the_mean_size": 56.6, "mean_absolute_difference_in_changes_between_members_as_percent_of_their_mean_size": 25.9}, "ωB97M-V on a cluster against r²SCAN+rVV10": {"on_each_member's_sign": {"agree": 2, "disagree": 0}, "on_each_pair's_order": {"agree": 1, "disagree": 0}, "mean_difference": -0.065, "mean_absolute_difference_as_percent_of_the_mean_size": 3.3, "mean_absolute_difference_in_changes_between_members_as_percent_of_their_mean_size": 0.6}}}]}